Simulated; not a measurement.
{"formula": "Nb2O5", "space_group": "C2/m", "property": "point defect", "of": {"defect": "Mo on Nb's site"}, "method": {"name": "HSE06 supercell at one k-point, with the atoms relaxed from where r²SCAN left them after a search in PBEsol, and corrected for its size", "program": "VASP 6.6.1, with our DFT code for the band gap and the permittivities, and pydefect 0.10.1 for the correction", "known_error": "Twenty donors' levels were 0.13 eV from measured ones on average, but the eight deeper than 0.1 eV were 0.3 off and the worst 1.2; those tests had no relaxation in the hybrid."}, "notes": ["Charges from +1 to −3 were calculated, in a supercell of 63 atoms whose images lie 9.5 Å apart. There, at one mean-value k-point, away from Γ, VASP relaxed 27 defect structures with PBEsol, and then, with r²SCAN, the best at each charge that the defect held. A relaxation stops, often at its first step in the second functional, once it is predicted to gain under 4 meV more in the first or 8 meV in the second, and that gain is counted. One that runs out of steps may have up to 50 meV left. The size correction (after Kumagai and Oba) uses a static permittivity of 12 to 27 by axis.", "Where Mo has a partly filled d or f shell, its levels are less sure, since its starting structures and spins are r²SCAN's, and a hybrid too can misplace such a shell.", "Only the nearest neighbours are listed, so longer bonds may be left out.", "In such a compound of Nb, HSE06's gap may be too wide as well as too narrow, and the levels' depths err with it.", "The remaining notes are on the crystal's structure and ground state.", "The gap in r²SCAN is typically 20 to 30% too narrow, by our tests."], "caution": "Some of these results are doubtful; see the notes after them.", "values": {"host_band_gap_eV": 3.81, "stable_charges": [1, 0], "transition_levels": [{"charges": "+1/0", "above_valence_band_eV": 2.65, "below_conduction_band_eV": 1.16}], "capture_of_a_carrier": {"charge_before": 0, "captures": "hole", "zero_phonon_line_eV": 2.65, "relaxation_energy_eV": 1.12, "mean_phonon_energy_meV": 89, "huang_rhys_factor": 12.5, "classical_barrier_to_nonradiative_capture_eV": 0.53, "emission_peak_if_radiative_eV": 1.54, "emission_width_at_300_K_eV": 0.77}}, "structure": {"cell": {"a": 12.895, "b": 3.824, "c": 3.983, "beta": 90.7}, "sites": [["Nb", "4i", 0.1463, 0, 0.0664], ["O", "2a", 0, 0, 0], ["O", "4i", 0.1487, 0, 0.512], ["O", "4i", 0.3152, 0, 0.996]], "relaxed_in": "r²SCAN", "starting_structure": "a calculated one from the Materials Project"}, "ground_state": {"method": "r²SCAN", "program": "our DFT code", "energy_above_hull_meV_per_atom": 8, "magnetic_order": "none"}, "notes_on_the_results": {"notes": ["VASP then relaxed the perfect cell and five of the defect's structures in HSE06, on the same lattice. The perfect cell's atoms moved by up to 0.03 Å, which gained 0.10 eV, and the defect's structures were given the same moves beforehand. The valence-band top is the perfect cell's highest level, moved by r²SCAN's step from its k-point to the true top. The gap of 3.81 eV is HSE06's by our DFT code on r²SCAN's structure, plus the 0.09 eV by which relaxing widened it at the cell's k-point.", "With r²SCAN, VASP also ran the states that are stable or nearly so in a larger supercell, of 140 atoms whose images lie 12.9 Å apart, but at a charge of −2, a carrier that was held in the first cell didn't stay localised there. So they all keep the first cell's energies, of which that state's is less sure than usual.", "As the Fermi level rises through the gap, the defect's charge goes from +1 to 0. (+1/0) lies 2.65 eV above the valence-band top and 1.16 eV below the conduction-band bottom. No negative state was found to be stable in the gap (though the crossing (0/−1) lies only 0.09 eV inside the conduction band).", "Counting from the valence-band top, the study from r²SCAN's energies, in HSE06's gap of 3.72 eV on r²SCAN's structure, has (+1/0) at 2.80 eV; (0/−2) at 3.71 eV. Not all of that study's levels are settled.", "At a charge of +1, it has 4 O at 1.68 to 1.91 Å, where Nb had 4 O at 1.76 to 1.99 Å. At a charge of 0, with one unpaired electron and 78% of the atoms' spin on one Mo, it has 4 O at 1.68 to 2.00 Å, where Nb had 4 O at 1.76 to 1.99 Å.", "At a charge of −3 it can rearrange, but the best such structure that was found misses being stable by 0.35 eV where it comes nearest: it has 5 O at 1.80 to 2.08 Å, where Nb had 5 O at 1.76 to 2.22 Å, and lies 0.4 Å off the site.", "The defect's own relaxation in HSE06 gained 0.02 eV at +1, 0.02 eV at 0, 0.06 eV at −1, 0.08 eV at −2 and 0.07 eV at −3.", "At a charge of 0 the defect can capture a hole from the valence-band top, which frees 2.65 eV. The atoms then move, by 1.9 amu^½ Å in mass-weighted distance, and give 1.12 eV to phonons, so the emission peaks at 1.54 eV. Of that relaxation, 0.36 eV is the correction for the cell's size, mostly for the ions' polarisation beyond it. The motion and its forces are only those within the cell. By the forces that set off that motion, the phonons' mean energy is 89 meV, and so the Huang–Rhys factor is 13. That makes the band 0.74 eV wide at half its height in the cold, and 0.77 eV at 300 K. The two states' parabolas cross 0.53 eV up, which is the classical barrier to capture without light. Any error in HSE06's gap passes into these energies. Stiff modes rule the phonons' mean energy, so the Huang–Rhys factor is a lower bound. In our one test, HSE06 put the emission of C in GaN 0.6 eV too low.", "The remaining notes are on the crystal's structure and ground state.", "The crystal lies 8 meV per atom above another structure of this formula, a measured one (COD 1528678) in space group C2/c."]}, "run_times": {"this_property": ["Our DFT code, r²SCAN single point (7 atoms, 100 k-points): 2 s on 4 vCPUs (AMD EPYC 9R45).", "Our DFT code, HSE06 single point with band energies (7 atoms, 100 k-points, bands at 3 k-points): 19 s on 16 vCPUs (AMD EPYC).", "Our DFT code, r²SCAN single point with band energies (7 atoms, 192 k-points, bands at 4 k-points): 5 s on 4 vCPUs (Intel Xeon Platinum 8488C).", "Our DFT code, r²SCAN DFPT Γ-point phonons, permittivity and Born charges with their ground state (7 atoms, 100 k-points, further k-points of its own for the field's response): 43 s on 4 vCPUs (Intel Xeon 6975P-C).", "pydefect, finite-size charge corrections, 37 runs: 2 to 3 s each on 4 vCPUs, summing to 75 s.", "Its runs, timed or not, include those on the perfect crystal, and the semilocal search for the defect's structures."]}}